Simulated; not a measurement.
{"series": "Al(N(CH3)2)2* + CuI* → Al(N(CH3)2)2I* + Cu*, on the clean faces of conductors", "what_changes": "the face", "about": "These values are gathered from the members' own records, and the series may have further members that aren't given here. A pair of members is compared in the methods that have both. The methods disagree on it if two put it in opposite orders, each by more than any stated margin, and it's otherwise too close to tell if one is within that margin. Signs are counted likewise. A percentage is null where the mean size is within the margin. Agreement between methods doesn't show that they're right.", "quantities": [{"quantity": "the reaction's energy, in eV", "methods_and_checks": ["Plane-wave PAW DFT. rev-vdW-DF2 made the structures and vibrations, from starts that learned potentials proposed, and r²SCAN+rVV10, optB88-vdW and RPBE are single points on those structures. optB88-vdW is close kin to rev-vdW-DF2, so their agreement shows little, and RPBE has no dispersion, so it binds large fragments too weakly. A star marks what is adsorbed. Each fragment is alone in its cell on a clean face, where a film that grows is crowded and rough. Energies are electronic, with no zero-point energy unless they say so. Against 9 binding energies of H, O and small molecules on Ru, Rh and Ir, derived from measurements, the mean absolute error was 0.33 eV (29% of the mean size) in rev-vdW-DF2, 0.49 (43%) in r²SCAN+rVV10, 0.33 (29%) in optB88-vdW and 0.29 (25%) in RPBE. In rev-vdW-DF2, all of them were too strong. RPBE's error is mostly that of NH₃ and two alkanes, which it binds too weakly or not at all. In rev-vdW-DF2, 7 differences between them of over 0.2 eV (0.61 on average) were 25% off, and 100% had the right sign. So rev-vdW-DF2 missed our pass mark (0.2 eV and 25%, with differences under 50% off and 85% right in sign). Trends between faces are barely tested. No measured case had a halogen, a precursor or a large ligand, or was on Mo or a compound. In all 26 whole reactions that were checked against tabulated enthalpies (of metal halides, carbonyls and RuO₄), all four methods put the way from the gaseous precursor to the film too far uphill, by a mean 1.6 to 1.9 eV a molecule (47% to 57% of the mean size). Their spread doesn't show this error, and how it's shared among the steps is unknown."], "members": [{"member": "η₂-CuAl(001)", "rev-vdW-DF2": 0.34, "r²SCAN+rVV10": 0.58, "optB88-vdW": 0.21, "RPBE": 0.36}, {"member": "θ-CuAl₂(001)", "note": "Cu* moves distant atoms of the slab by up to 0.63 Å, so its energy may include a change of the face itself.", "rev-vdW-DF2": -0.11, "r²SCAN+rVV10": -0.43, "optB88-vdW": -0.12, "RPBE": 0.12}, {"member": "θ-CuAl₂(101)", "rev-vdW-DF2": -0.32, "r²SCAN+rVV10": -0.28, "optB88-vdW": -0.47, "RPBE": -0.29}], "agreement": {"margin": 0.05, "all methods but RPBE": {"on_each_member's_sign": {"agree": 3, "disagree": 0}, "on_each_pair's_order": {"agree": 2, "disagree": 1}}, "all methods": {"on_each_member's_sign": {"agree": 2, "disagree": 1}, "on_each_pair's_order": {"agree": 2, "disagree": 1}}, "r²SCAN+rVV10 against rev-vdW-DF2": {"on_each_member's_sign": {"agree": 3, "disagree": 0}, "on_each_pair's_order": {"agree": 2, "disagree": 1}, "mean_difference": -0.0133, "mean_absolute_difference_as_percent_of_the_mean_size": 77.9, "mean_absolute_difference_in_changes_between_members_as_percent_of_their_mean_size": 84.8}, "optB88-vdW against rev-vdW-DF2": {"on_each_member's_sign": {"agree": 3, "disagree": 0}, "on_each_pair's_order": {"agree": 3, "disagree": 0}, "mean_difference": -0.0967, "mean_absolute_difference_as_percent_of_the_mean_size": 37.7, "mean_absolute_difference_in_changes_between_members_as_percent_of_their_mean_size": 21.2}, "RPBE against rev-vdW-DF2": {"on_each_member's_sign": {"agree": 2, "disagree": 1}, "on_each_pair's_order": {"agree": 3, "disagree": 0}, "mean_difference": 0.0933, "mean_absolute_difference_as_percent_of_the_mean_size": 36.4, "mean_absolute_difference_in_changes_between_members_as_percent_of_their_mean_size": 31.8}}}, {"quantity": "the barrier, as the rise from the reactants to the highest of them, the top and the products, in eV", "methods_and_checks": ["Plane-wave PAW DFT. rev-vdW-DF2 made the structures and vibrations, from starts that learned potentials proposed, and r²SCAN+rVV10, optB88-vdW and RPBE are single points on those structures. optB88-vdW is close kin to rev-vdW-DF2, so their agreement shows little, and RPBE has no dispersion, so it binds large fragments too weakly. A star marks what is adsorbed. Each fragment is alone in its cell on a clean face, where a film that grows is crowded and rough. Energies are electronic, with no zero-point energy unless they say so. Against 15 barriers of small molecules on Ru, Rh, Ir and NiAl, derived from measurements (three are those of functionals that match molecular beams, one of them RPBE), the mean absolute error was 0.41 eV (46% of the mean size) in rev-vdW-DF2, 0.50 (55%) in r²SCAN+rVV10, 0.35 (39%) in optB88-vdW and 0.16 (18%) in RPBE. On average rev-vdW-DF2 put the 7 from the gas 0.56 eV (77%) too low, the 5 splittings on the surface 0.29 eV (31%) too low and the 3 recombinations 0.28 eV (22%) too high. In rev-vdW-DF2, 29 differences between them of over 0.2 eV (0.87 on average) were 58% off, and 86% had the right sign. So rev-vdW-DF2 missed our pass mark (0.2 eV and 25%, with differences under 50% off and 85% right in sign). RPBE met it. Trends between faces are barely tested. No measured case had a halogen, a precursor or a large ligand, or was on Mo or a silicide. In all 26 whole reactions that were checked against tabulated enthalpies (of metal halides, carbonyls and RuO₄), all four methods put the way from the gaseous precursor to the film too far uphill, by a mean 1.6 to 1.9 eV a molecule (47% to 57% of the mean size). Their spread doesn't show this error, and how it's shared among the steps is unknown."], "members": [{"member": "η₂-CuAl(001)", "rev-vdW-DF2": 0.79, "r²SCAN+rVV10": 0.86, "optB88-vdW": 0.77, "RPBE": 0.85}, {"member": "θ-CuAl₂(001)", "note": "Cu* moves distant atoms of the slab by up to 0.63 Å, so its energy may include a change of the face itself.", "r²SCAN+rVV10": 0.52, "optB88-vdW": 0.52, "RPBE": 0.68}, {"member": "θ-CuAl₂(101)", "note": "The top moves an atom of the slab by 0.98 Å, so it doesn't simply lie on the face as that was cut.", "rev-vdW-DF2": 0.16, "r²SCAN+rVV10": 0.36, "optB88-vdW": 0.06, "RPBE": 0.16}]}]}